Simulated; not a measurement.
{"formula": "InSe2", "space_group": "C2/m", "property": "refractive index and optical absorption", "method": {"name": "r²SCAN+rVV10 by independent particles, moved to HSE06's gap, without excitons, local fields, phonons or spin–orbit coupling", "program": "dft", "known_error": "In our tests on 54 crystals with direct gaps over 1.2 eV, it missed the refractive index measured below the gap by 3% on average, while Abbe numbers were about a quarter too high, and absorption near the edge was often only half the measured."}, "notes": ["Local fields would lower the index and the absorption most for light polarised perpendicular to its layers. In our tests on four layered semiconductors, that index less the one within the layers was 0.2 to 0.6 too high, so a large birefringence may be half the real one, and a small one many times too small or of the wrong sign.", "Coordinates of k are in the reciprocal axes of the conventional cell."], "caution": "The crystal's structure or ground state is in some doubt; see the notes after the results.", "values": {"refractive_index_at_long_wavelengths": 3.06, "electronic_permittivity": 9.37, "refractive_index_at_589_nm": 3.65, "refractive_index_at_589_nm_by_polarisation": {"along b": 3.5, "nearly perpendicular to the bc plane": 3.53, "at 4° from c": 3.91}, "birefringence_at_long_wavelengths": 0.463, "birefringence_at_589_nm": 0.407, "abbe_number": null, "onset_of_direct_absorption_at_1_per_μm_eV": 1.68, "onset_above_band_gap_eV": 0.82, "onset_of_direct_absorption_at_10_per_μm_eV": 1.94, "direct_absorption_at_589_nm_per_μm": 14, "efficiency_of_an_ideal_solar_cell_0.5_μm_thick_by_direct_absorption_percent": 13.1}, "structure": {"cell": {"a": 7.285, "b": 3.909, "c": 11.072, "beta": 96.51}, "sites": [["In", "4i", 0.0213, 0, 0.2512], ["Se", "4i", 0.3174, 0, 0.866], ["Se", "4i", 0.4055, 0, 0.4062]], "relaxed_in": "r²SCAN+rVV10", "starting_structure": "a calculated one from the Alexandria database"}, "ground_state": {"method": "r²SCAN+rVV10", "program": "dft", "energy_above_hull_meV_per_atom": 49, "magnetic_order": "none"}, "notes_on_the_results": {"notes": ["Every transition is moved up by 0.41 eV, which makes the least direct gap 1.20 eV, as in HSE06. The band gap in HSE06 is 0.86 eV, and without phonons nothing is absorbed between the two.", "The transition across r²SCAN+rVV10's least direct gap, at the zone-boundary point k = (1, 0, 0), is weak: its Kane energy 2|p|²/m is 0.02 eV, as a mean over polarisations. The first transition at that point whose mean Kane energy is 1 eV or more lies 1.13 eV higher.", "Direct absorption that is under 1 per μm, but can still matter in a thick piece, begins at the least direct gap of 1.20 eV.", "Some polarisation reaches 1 per μm at 1.60 eV, and at 1.82 eV all of them do, a spread of 0.22 eV. The first polarisation lies along b and the last at 7° from a, 90° apart.", "Up to 8 eV, the mean ε₂, smoothed, has peaks of 9.9 at 4.2 eV and 10 at 6.1 eV.", "Light of 589 nm lies above the direct gap, so the index there is the real part of a complex one, which we haven't tested and which can change fast with the wavelength. The mean index doesn't rise from 656 nm to 486, where it is 3.73 and 3.51, so it has no Abbe number.", "Sunlight (AM1.5G) offers 52.1 mA/cm² above the band gap of 0.86 eV, of which a film 500 nm thick on a mirror, with no reflection at its front, absorbs 25.4 by direct transitions. With only the radiative loss of a perfect absorber with that gap, a film's efficiency would be 13.1%. With so indirect a gap a real film also absorbs with a phonon's help, as silicon does, and could be far more efficient.", "The onsets share the error of HSE06's gap. In our tests on 27 semiconductors to which it gave under 1 eV, HSE06 missed the measured gap by 0.2 eV on average.", "The remaining notes are on the crystal's structure and ground state.", "In r²SCAN+rVV10, a gap as narrow as this crystal's is often half the real one, or less."]}, "run_times": {"this_property": ["HSE06 single point with band energies (6 atoms, 98 k-points, bands at 6 k-points): 17 s on 16 vCPUs (AMD EPYC).", "r²SCAN+rVV10 single point with independent-particle optics, 2 runs (6 atoms, 200 k-points): 20 s (1 k-point for the optics, 10 empty bands) and 9.2 min (29 empty bands) on 4 vCPUs (AMD EPYC).", "Together these used 43 vCPU-minutes."]}}